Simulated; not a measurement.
{"formula": "C3H5Cl3MnN2", "space_group": "C2/c", "property": "electric field gradients and quadrupole couplings", "method": {"name": "r²SCAN+rVV10", "program": "dft", "known_error": "In our tests on 74 crystals, none a known magnet or with a U, 83 quadrupole couplings lay typically 10% from the measured ones, but small ones can be far off, and in four salts with nearly degenerate d orbitals Fe's Mössbauer splittings were mostly 1.6 to 3 times too large."}, "notes": ["The gradients are for atoms at rest. Vzz is the tensor's principal value of largest size. A coupling is the size of eQVzz/h, for the isotope's tabulated quadrupole moment Q (Stone, IAEA, INDC(NDS)-0833, 2021). A site's number counts its element's sites in the structure's order.", "The gradients are those of the magnetic state, whose order, uneven filling of the orbitals or slight distortion can give a site a gradient or an asymmetry that the structure's symmetry forbids. Where it makes a site's atoms differ, the largest is given. An NQR line leaves out the hyperfine field of that order, which would split it.", "Our tests had no ²H, and no ¹⁴N in a molecule. Where water or a CH₃, NH₃ or NH₄ group turns, a measured coupling is an average, and can be far smaller.", "The remaining notes are on the crystal's structure and ground state.", "Without a U, the gap in r²SCAN+rVV10 of a compound with moments on an open d shell can be several times too narrow.", "r²SCAN+rVV10 can choose the wrong magnetic order, or give one to a crystal that really has none."], "structure": {"cell": {"a": 22.297, "b": 3.705, "c": 20.699, "beta": 121.42}, "sites": [["Mn", "8f", 0.2063, 0.0356, 0.2965], ["C", "8f", 0.0155, 0.3941, 0.4281], ["C", "8f", 0.0835, 0.3112, 0.4858], ["C", "8f", 0.1271, 0.434, 0.461], ["N", "8f", 0.0193, 0.4424, 0.8728], ["N", "8f", 0.0866, 0.4186, 0.8928], ["H", "8f", 0.0201, 0.3345, 0.6781], ["H", "8f", 0.0353, 0.3485, 0.0787], ["H", "8f", 0.1005, 0.1796, 0.539], ["H", "8f", 0.0988, 0.3033, 0.8555], ["H", "8f", 0.1833, 0.4254, 0.4871], ["Cl", "8f", 0.0852, 0.0253, 0.2661], ["Cl", "8f", 0.1745, 0.4677, 0.6934], ["Cl", "8f", 0.2418, 0.4629, 0.8903]], "relaxed_in": "r²SCAN+rVV10", "starting_structure": "a measured one from the Crystallography Open Database"}, "values": {"sites": {"Mn": {"Vzz_1e21_V_per_m2": -1.78, "asymmetry": 0.61, "isotope": "55Mn", "quadrupole_coupling_size_MHz": 14.2, "highest_NQR_line_MHz": 4.01}, "C1": {"Vzz_1e21_V_per_m2": -2.79, "asymmetry": 0.28}, "C2": {"Vzz_1e21_V_per_m2": 1.6, "asymmetry": 0.64}, "C3": {"Vzz_1e21_V_per_m2": -3.13, "asymmetry": 0.42}, "N1": {"Vzz_1e21_V_per_m2": 7.01, "asymmetry": 0.73, "isotope": "14N", "quadrupole_coupling_size_MHz": 3.47, "highest_NQR_line_MHz": 3.23}, "N2": {"Vzz_1e21_V_per_m2": 7.03, "asymmetry": 0.65, "isotope": "14N", "quadrupole_coupling_size_MHz": 3.47, "highest_NQR_line_MHz": 3.17}, "H1": {"Vzz_1e21_V_per_m2": 2.63, "asymmetry": 0.21, "isotope": "2H", "quadrupole_coupling_size_MHz": 0.182, "highest_NQR_line_MHz": 0.146}, "H2": {"Vzz_1e21_V_per_m2": 2.87, "asymmetry": 0.07, "isotope": "2H", "quadrupole_coupling_size_MHz": 0.198, "highest_NQR_line_MHz": 0.152}, "H3": {"Vzz_1e21_V_per_m2": 2.95, "asymmetry": 0.06, "isotope": "2H", "quadrupole_coupling_size_MHz": 0.204, "highest_NQR_line_MHz": 0.156}, "H4": {"Vzz_1e21_V_per_m2": 2.65, "asymmetry": 0.19, "isotope": "2H", "quadrupole_coupling_size_MHz": 0.183, "highest_NQR_line_MHz": 0.146}, "H5": {"Vzz_1e21_V_per_m2": 2.89, "asymmetry": 0.06, "isotope": "2H", "quadrupole_coupling_size_MHz": 0.199, "highest_NQR_line_MHz": 0.152}, "Cl1": {"Vzz_1e21_V_per_m2": 4.56, "asymmetry": 0.51, "Vzz_axis": "at 77° to the line to its nearest atom, an H", "isotope": "35Cl", "quadrupole_coupling_size_MHz": 9.0, "highest_NQR_line_MHz": 4.69}, "Cl2": {"Vzz_1e21_V_per_m2": 0.94, "asymmetry": 0.56, "Vzz_axis": "at 28° to its shortest bond (to Mn)", "isotope": "35Cl", "quadrupole_coupling_size_MHz": 1.86, "highest_NQR_line_MHz": 0.976}, "Cl3": {"Vzz_1e21_V_per_m2": -6.22, "asymmetry": 0.34, "Vzz_axis": "at 87° to its shortest bond (to Mn)", "isotope": "35Cl", "quadrupole_coupling_size_MHz": 12.3, "highest_NQR_line_MHz": 6.26}}}, "ground_state": {"method": "r²SCAN+rVV10", "program": "dft", "energy_above_hull_meV_per_atom": 192, "magnetic_order": "antiferromagnetic"}, "notes_on_the_results": {"notes": ["By Löwdin's projections, Cl1's p orbital along the axis of Vzz holds 1.84 electrons, and the two across it 1.90 each on average; Cl2's p orbital along the axis of Vzz holds 1.87 electrons, and the two across it 1.89 each on average; Cl3's p orbital along the axis of Vzz holds 1.95 electrons, and the two across it 1.86 each on average. These counts move charge from anions to cations, so they compare only between sites with like neighbours, and to about 0.03 electron. In our tests an imbalance of under 0.2 electron followed the gradient poorly."]}, "run_times": {"this_property": ["r²SCAN+rVV10 single point with electric field gradients (112 atoms, 30 k-points, spin-polarised): 5.5 min on 16 vCPUs (AMD EPYC).", "r²SCAN+rVV10 single point (112 atoms, 30 k-points, spin-polarised): 7.1 min on 16 vCPUs (AMD EPYC).", "Together these used 3.3 vCPU-hours."]}}